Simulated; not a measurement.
{"formula": "AgCr2PaO8", "space_group": "I-4m2", "property": "band gap", "method": {"name": "HSE06, without phonons or spin–orbit coupling", "program": "dft", "known_error": "In our tests on 44 magnetic insulators of 3d metals, HSE06 missed the measured gap, mostly an edge of absorption, by 0.7 eV on average, and was usually too wide."}, "notes": ["The least direct gap is taken within one spin.", "HSE06 can hold up moments and open a false gap in a compound that is really a metal, as many with one d electron or a mixed valence are.", "HSE06 with spin–orbit coupling isn't set up here for magnets.", "Spin–orbit coupling, which is left out, may change this gap.", "Coordinates of k are in the reciprocal axes of the conventional cell.", "The remaining notes are on the crystal's structure and ground state.", "Few compounds of Pa have been made, so a missing competing phase is likelier than usual.", "r²SCAN can choose the wrong magnetic order, or give one to a crystal that really has none."], "caution": "The crystal's structure or ground state is in some doubt; see the notes after the results.", "structure": {"cell": {"a": 7.041, "c": 6.436}, "sites": [["Ag", "2a", 0, 0, 0], ["Cr", "2b", 0, 0, 0.5], ["Cr", "2c", 0, 0.5, 0.25], ["Pa", "2d", 0, 0.5, 0.75], ["O", "8i", 0.2064, 0, 0.3455], ["O", "8i", 0.3198, 0, 0.9132]], "relaxed_in": "r²SCAN", "starting_structure": "a calculated one from the Alexandria database"}, "values": {"band_gap_eV": 2.02, "gap_type": "indirect", "valence_top_at": "zone-boundary point k = (1, 0, 0)", "conduction_bottom_at": "Γ", "least_direct_gap_eV": 2.23, "least_direct_gap_at": "zone-boundary point k = (1, 0, 0)", "band_gap_with_spin_orbit_eV": null}, "ground_state": {"method": "r²SCAN", "program": "dft", "energy_above_hull_meV_per_atom": 83, "band_gap_eV": 0.51, "band_gap_with_spin_orbit_eV": 0.51, "magnetic_order": "ferromagnetic", "kind_of_order_is_decided_in_this_method": false}, "notes_on_the_results": {"notes": ["Both edges belong to the majority spin.", "The remaining notes are on the crystal's structure and ground state.", "The magnetic order is undecided, since the lowest states are too close to rank with confidence.", "The gap depends on the order: in r²SCAN and on the same k-points, another state, with opposed spins and no net moment, has a gap that is 0.29 eV wider."]}, "run_times": {"this_property": ["HSE06 single point with band energies (12 atoms, 45 k-points, bands at 4 k-points, spin-polarised): 71 s on 16 vCPUs (AMD EPYC)."]}}